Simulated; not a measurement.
{"title": "HF turning OH into H₂O, with a second HF as the proton's relay, on hydroxylated tetragonal SrTiO₃(001), SrO-ended, with 3.3 OH that bridge two Sr and 3.3 lattice OH per nm², with its F going to Sr", "sort": "an anion's removal by an acid", "process": "chemical etching, by neutral molecules or atoms in a vacuum, with no ions, light or solvent", "equation": "*Sr + *OH + HF(g) + HF(g) → *Sr–F + HF(g) + H₂O(g)", "notation": "A star marks an atom that is bound to the rest of the solid, a dot a dangling bond, and (g) one molecule or atom in the gas.", "surface": "hydroxylated tetragonal SrTiO₃(001), SrO-ended, with 3.3 OH that bridge two Sr and 3.3 lattice OH per nm².", "molecules": ["HF, hydrogen fluoride"], "series": [{"series": "A molecule parts over two of the surface's atoms (the etchant: HF; the surface: hydroxylated tetragonal SrTiO₃(001), SrO-ended, with 3.3 OH that bridge two Sr and 3.3 lattice OH per nm²; the atoms to which its halves are drawn: Sr and OH)", "what_changes": "the proton's relay", "here": "HF"}, {"series": "A molecule parts over two of the surface's atoms (the etchant: HF; the proton's relay: HF; the atoms to which its halves are drawn: a cation and OH)", "what_changes": "the surface and its site", "here": "hydroxylated tetragonal SrTiO₃(001), SrO-ended, with 3.3 OH that bridge two Sr and 3.3 lattice OH per nm²; Sr and OH"}], "method": {"slab": "The slab was cut from the bulk crystal, with 5 planes, of which the lowest 2 are held. Water was split on it, at places that were sought with the learned potential PET-MAD and ranked in r²SCAN+rVV10. Its back has the same ending, which is held too. For this record DFT relaxed all but the 52 held atoms of the slab's 120 (Sr₂₄Ti₁₆H₁₆O₆₄), in a periodic cell of 11.00 by 11.00 Å at 90° (1.21 nm²) that is 27.5 Å high.", "dft": "Plane-wave PAW DFT, with a cutoff of 570 eV (around which the plane waves fade out), a 2×2 mesh of k-points shifted from Γ by 0.5 and 0.5 of a step, Gaussian smearing of 0.01 eV and a dipole correction. Each gas is one molecule in a box, at the same cutoff. Structures were converged on r²SCAN+rVV10's own forces, to 0.03 eV/Å unless a doubt says otherwise, by our optimiser, in which a learned potential only chooses the next point. Each energy is then a single point with a search for lower electronic states, magnetic ones included. The values in HSE06-D3(BJ), rev-vdW-DF2, RPBE and ωB97M-V are such single points on r²SCAN+rVV10's structures, and not those methods' own minima or saddles. RPBE has no dispersion term, so can put a state that dispersion binds, as it does a large adsorbed molecule, far too high.", "search": "Paths were searched with the potential PET-MAD (PET-MAD-S 1.6, learned from r²SCAN without spin), with D3(BJ) added. From 3 choices of reacting atoms it relaxed 211 poses with the bonds half made, tried to climb from 29 of them to saddles, and drove the bonds from 16 other starts, and found 15 paths, repeats included. The choices were of these sorts: over two bonded atoms; over two atoms that aren't bonded. 2 of the lowest paths were then tried in DFT. The record gives one that runs downhill from the gas if there is one, and otherwise the lowest, preferring those without side reactions. A lower path, or another reaction altogether, may exist. Any barrier between the gas and the path's start wasn't searched for in DFT. Beside those counts, a second search from 32 new starts, with another learned potential, offered DFT one further path. The lowest product was also sought by a second search, from new starts.", "zero_point_terms": "They are harmonic, from the vibrations of 10 atoms at and around the reacting bonds, with all the others held.", "warnings": "The optimiser's points go through the program's interface for dynamics, which can warn of a trajectory's energy whenever the search jumps to an unrelated structure. A real change of electronic state at a given structure shows against its single point, and is then listed as a doubt."}, "known_errors": ["This sort of step hasn't been checked against measurements. Where 17 saddles from the same search were set against experiments, mostly for small molecules on silicon and metals, r²SCAN+rVV10's energy from the gas was off by 0.38 eV on average (70% of their mean size), and too low in 16.", "In a random 44 steps with a whole barrier, a harder search from another seed moved that by a mean 0.04 eV (3%), and lowered no highest saddle by over 0.05 eV, but in two it found only a barrier 0.3 or 0.5 eV (5 or 48%) higher. Of eight with a partial or stray path, it lowered one by 1.05 eV (75% of those barriers' mean). Of 11 with no barrier, it gave a saddle in one. ", "Energies are electronic ones, extrapolated to no smearing, with no zero-point, thermal or entropy terms and no spin–orbit coupling. They hold for this slab and coverage, and the slab's size wasn't varied for this case."], "doubts": ["Some of these results are doubtful; see the notes after them."], "reacting_bonds": {"mechanism_searched": "The molecule's F goes to Sr. Its H goes to OH, which leaves as H₂O. The proton goes by way of a second HF, which takes it and gives up one of its own.", "site_and_mechanism": "over two bonded atoms", "bonds_to_form": ["Sr97–F121", "F123–H122", "O113–H124"], "bonds_to_break": ["F121–H122", "F123–H124"], "bonds_free_to_break_or_stay": ["O113–Sr97", "O113–Sr101"]}, "outcome": "No barrier was found along this path. DFT followed it downhill to the reacted state. It starts 0.62 eV below the reactants apart, with the gas's nearest atom 2.3 Å from one of the surface's. The step's largest rise is from the path's end to the products apart. No H₂O forms on this path, since its O passes an old proton on as it takes the new one, so the path only splits the acid.", "values": [{"quantity": "barrier from the path's start to its end, on a path that forms no H₂O", "definition": "No saddle was found, in r²SCAN+rVV10. The other methods didn't test that.", "eV": {"r²SCAN+rVV10": 0.0}}, {"quantity": "largest rise, with further reactions", "definition": "Each method's own largest rise from one state to a later one, between the reactants and the products, among the states that it calculated. In r²SCAN+rVV10 it's from the path's end to the products apart. In r²SCAN+rVV10 its surface after the step lies 0.74 eV above the lowest product found, so a better way to the gas may need up to that much less. It isn't that of the equation as written, since other bonds have changed too (in the path's end, O93–H117 formed, and O113–H117 parted).", "eV": {"r²SCAN+rVV10": 2.97, "HSE06-D3(BJ)": 2.82, "rev-vdW-DF2": 2.66, "RPBE": 1.72, "ωB97M-V": 2.8}, "agreement": "The slab's 4 methods with dispersion span 0.31 eV, or 10% of r²SCAN+rVV10's value.", "zero_point_term_to_add_eV": {"r²SCAN+rVV10": -0.17}}, {"quantity": "reaction energy", "definition": "The energy of the products apart less that of the reactants apart. It's negative where the step releases energy. The surface after was relaxed from this path's end, and may not be in its lowest form.", "eV": {"r²SCAN+rVV10": -0.06, "HSE06-D3(BJ)": 0.0, "rev-vdW-DF2": -0.09, "RPBE": -0.4, "ωB97M-V": -0.07}, "agreement": "The slab's 4 methods with dispersion span 0.09 eV. RPBE, without dispersion, has the same sign as r²SCAN+rVV10.", "zero_point_term_to_add_eV": {"r²SCAN+rVV10": 0.01}}, {"quantity": "reaction energy to the lowest product found", "definition": "The same equation's energy, to the lowest product of a separate search over sites and conformers, which a learned potential proposed and DFT relaxed. No path to that product was calculated. This case's series take this value. Its route or site: over two bonded atoms. In it Sr97 is bonded to F121, O91, O105, O95, O78, O83, O93 and O69; Sr101 is bonded to F121, O91, O106, O94, O79, O81, O93 and O71; F121 is bonded to Sr101 and Sr97.", "eV": {"r²SCAN+rVV10": -0.8, "HSE06-D3(BJ)": -0.75, "rev-vdW-DF2": -0.75, "RPBE": -0.82, "ωB97M-V": -0.79}, "agreement": "The slab's 4 methods with dispersion agree on the sign, and span 0.05 eV, or 6% of r²SCAN+rVV10's value. RPBE, without dispersion, has the same sign as r²SCAN+rVV10."}, {"quantity": "reaction energy before anything leaves, with further reactions", "definition": "The energy of the path's end less that of the reactants apart. It isn't that of the equation as written, since other bonds have changed too (in the path's end, O93–H117 formed, and O113–H117 parted).", "eV": {"r²SCAN+rVV10": -3.03, "HSE06-D3(BJ)": -2.82, "rev-vdW-DF2": -2.75, "RPBE": -2.12, "ωB97M-V": -2.87}, "agreement": "The slab's 4 methods with dispersion agree on the sign, and span 0.28 eV, or 9% of r²SCAN+rVV10's value. RPBE, without dispersion, has the same sign as r²SCAN+rVV10.", "zero_point_term_to_add_eV": {"r²SCAN+rVV10": 0.18}}, {"quantity": "desorption energy of what leaves, with further reactions", "definition": "The energy of the products apart less that of the path's end. It includes the surface's relaxation afterwards, and no barrier to it was searched for. In r²SCAN+rVV10 its surface after the step lies 0.74 eV above the lowest product found, so a better way to the gas may need up to that much less. It isn't that of the equation as written, since other bonds have changed too (in the path's end, O93–H117 formed, and O113–H117 parted).", "eV": {"r²SCAN+rVV10": 2.97, "HSE06-D3(BJ)": 2.82, "rev-vdW-DF2": 2.66, "RPBE": 1.72, "ωB97M-V": 2.8}, "agreement": "The slab's 4 methods with dispersion agree on the sign, and span 0.31 eV, or 10% of r²SCAN+rVV10's value. RPBE, without dispersion, has the same sign as r²SCAN+rVV10.", "zero_point_term_to_add_eV": {"r²SCAN+rVV10": -0.17}}], "notes": ["DFT's first path had no barrier, and ended on the surface, before anything left, at -3.03 eV from the reactants apart in r²SCAN+rVV10. It then tried the proposed paths whose products the potential put lower. That gave no path, so this record gives the first."], "states": {"about": "All of these are r²SCAN+rVV10's, unless a key names another method. An atom's number is its place in the cell, and a bonded neighbour is any atom within about 1.3 times the sum of the covalent radii, which at a saddle can be a mere contact. Energies count from the surface before the step, with any arriving gas far away. Stiff vibrations are the harmonic ones above 1300 cm⁻¹, of the atoms around the reacting bonds alone. A slab's gap and edges are those of the whole thin slab at its k-points, surface states and underside included, so they aren't the material's own. Those points omit Γ, so they can overstate even the slab's gap, and serve only to compare states. Where a molecule has no bound empty level, its LUMO is a state of its box. The dipole is the whole cell's, and is positive where its positive end is on top.", "in_order": [{"state": "the surface before the step", "is": "a minimum", "lengths_Å": {"O113–Sr97": 2.54, "O113–Sr101": 2.54}, "stiff_vibrations_per_cm": [2696, 3874], "bonded_neighbours_Å": {"Sr97": "8 O at 2.53 to 2.93", "Sr101": "8 O at 2.54 to 2.92", "O113": "H117 0.96, Sr97 2.54, Sr101 2.54"}, "bader_charges_e": {"Sr97": 1.63, "Sr101": 1.63, "O113": -1.33}, "gap_eV": {"r²SCAN+rVV10": 2.67, "HSE06-D3(BJ)": 3.81}, "band_edges_from_the_vacuum_eV": {"r²SCAN+rVV10": {"highest_filled": -4.85, "lowest_empty": -2.18}, "HSE06-D3(BJ)": {"highest_filled": -5.55, "lowest_empty": -1.74}}, "dipole_e_Å": 0.0}, {"state": "the first arriving gas", "is": "a molecule of HF", "lengths_Å": {"F121–H122": 0.92}, "stiff_vibrations_per_cm": [4095], "bonded_neighbours_Å": {"F121": "H122 0.92", "H122": "F121 0.92"}, "bader_charges_e": {"F121": -0.72, "H122": 0.72}, "homo_lumo_gap_eV": {"r²SCAN+rVV10": 9.73, "HSE06-D3(BJ)": 10.74}}, {"state": "the second arriving gas", "is": "a molecule of HF", "lengths_Å": {"F123–H124": 0.92}, "stiff_vibrations_per_cm": [4095], "bonded_neighbours_Å": {"F123": "H124 0.92", "H124": "F123 0.92"}, "bader_charges_e": {"F123": -0.72, "H124": 0.72}, "homo_lumo_gap_eV": {"r²SCAN+rVV10": 9.73, "HSE06-D3(BJ)": 10.74}}, {"state": "the path's start", "is": "no minimum, but the point from which DFT's free relaxation began, as the potential's search placed it", "energy_eV": -0.62, "lengths_Å": {"Sr97–F121": 5.16, "F123–H122": 1.73, "O113–H124": 2.3, "F121–H122": 0.94, "F123–H124": 0.94, "O113–Sr97": 2.6, "O113–Sr101": 2.76}}, {"state": "the path's end", "is": "a minimum", "energy_eV": -3.03, "lengths_Å": {"Sr97–F121": 2.48, "F123–H122": 1.03, "O113–H124": 0.96, "F121–H122": 1.34, "F123–H124": 4.33, "O113–Sr97": 2.6, "O113–Sr101": 2.48}, "stiff_vibrations_per_cm": [2189, 3008, 3284, 3861], "bonded_neighbours_Å": {"Sr97": "F121 2.48, 9 O at 2.53 to 3.11", "Sr101": "8 O at 2.48 to 2.93", "O113": "H124 0.96, Sr101 2.48, Sr97 2.60", "F121": "Sr97 2.48, Sr104 2.53", "H122": "F123 1.03", "F123": "H122 1.03, Sr102 2.63", "H124": "O113 0.96"}, "bader_charges_e": {"Sr97": 1.64, "Sr101": 1.62, "O113": -1.32, "F121": -0.83, "H122": 0.74, "F123": -0.81, "H124": 0.55}, "gap_eV": {"r²SCAN+rVV10": 2.7, "HSE06-D3(BJ)": 3.85}, "dipole_e_Å": -0.49, "other_bonds_since_the_reactants": "O93–H117, Sr102–F123 and Sr104–F121 formed, and O113–H117 parted"}, {"state": "the surface after the step", "is": "a minimum", "lengths_Å": {"Sr97–F121": 2.33}, "stiff_vibrations_per_cm": [3689], "bonded_neighbours_Å": {"Sr97": "F121 2.33, 8 O at 2.53 to 3.01", "Sr101": "8 O at 2.51 to 3.06", "F121": "Sr97 2.33, Sr104 2.36"}, "bader_charges_e": {"Sr97": 1.64, "Sr101": 1.61, "F121": -0.86}, "gap_eV": {"r²SCAN+rVV10": 2.61, "HSE06-D3(BJ)": 3.75}, "band_edges_from_the_vacuum_eV": {"r²SCAN+rVV10": {"highest_filled": -5.14, "lowest_empty": -2.54}, "HSE06-D3(BJ)": {"highest_filled": -5.85, "lowest_empty": -2.1}}, "dipole_e_Å": -0.24, "other_bonds_since_the_reactants": "Sr104–F121 formed, and O84–Sr104 parted"}, {"state": "the first leaving gas", "is": "a molecule of HF", "lengths_Å": {"F123–H122": 0.92}, "stiff_vibrations_per_cm": [4094], "bonded_neighbours_Å": {"H122": "F123 0.92", "F123": "H122 0.92"}, "bader_charges_e": {"H122": 0.72, "F123": -0.72}, "homo_lumo_gap_eV": {"r²SCAN+rVV10": 9.73, "HSE06-D3(BJ)": 10.74}}, {"state": "the second leaving gas", "is": "a molecule of H₂O", "lengths_Å": {"O113–H124": 0.96}, "stiff_vibrations_per_cm": [1642, 3812, 3914], "bonded_neighbours_Å": {"O113": "H124 0.96, H117 0.96", "H124": "O113 0.96"}, "bader_charges_e": {"O113": -1.14, "H124": 0.57}, "homo_lumo_gap_eV": {"r²SCAN+rVV10": 7.22, "HSE06-D3(BJ)": 7.97}}]}, "structures": {"about": "Positions in Å of the reacting groups and the atoms that hold them, with the vacuum along +z. The minima and saddles are r²SCAN+rVV10's. The slab is periodic in its plane, so two bonded atoms may be printed a cell apart.", "the path's start": "O93 8.39 8.10 16.32; Sr97 8.30 10.97 16.30; Sr101 5.57 8.25 16.32; Sr102 11.11 13.72 16.33; Sr104 10.96 8.38 16.34; O113 6.91 9.80 18.16; H117 7.53 9.07 18.02; F121 10.51 9.58 20.75; H122 9.63 9.81 20.95; F123 7.95 10.18 21.15; H124 7.43 10.05 20.38", "the path's end": "O93 8.38 7.97 16.45; Sr97 8.34 11.01 16.34; Sr101 5.47 8.14 16.21; Sr102 11.15 13.65 16.56; Sr104 10.90 8.55 16.57; O113 6.70 9.60 17.79; H117 7.91 8.52 17.12; F121 9.67 10.03 18.20; H122 10.18 11.24 18.47; F123 10.40 12.23 18.64; H124 6.91 9.67 18.72"}, "notes_on_the_results": {"doubts": ["This slab is the plain cut of the crystal's low-temperature form, and leaves out any reconstruction of the real face. Its octahedra have turned to tilt mainly about an axis in the plane, unlike the bare slab's. Its indices are the cubic cell's.", "By the path's end, O93–H117 formed, and O113–H117 parted too. The equation doesn't show that, and the energies include it."]}, "run_times": ["search for the step's paths with the learned potential PET-MAD and D3(BJ) (124 atoms): 10,974 s on 16 vCPUs (AMD EPYC).", "starts for a second search with the learned potential PET-MAD and D3(BJ) (124 atoms): 577 s on 8 vCPUs (AMD EPYC).", "searches for saddles and their ends with a learned potential, and not DFT (124 atoms): 203 s on one shared H100.", "single points on a second search's paths with the learned potential PET-MAD and D3(BJ) (124 atoms): 200 s on 4 vCPUs (AMD EPYC).", "r²SCAN+rVV10 relaxation, with the learned potential PET-MAD choosing the steps, 7 runs (119 to 120 atoms): 156 to 306 s each on 16 vCPUs (AMD EPYC, AMD EPYC 9755, Intel Xeon).", "r²SCAN+rVV10 single point, with a search for lower electronic states, 9 runs (119 to 124 atoms): 364 to 907 s each on 16 vCPUs (Intel Xeon).", "r²SCAN+rVV10 relaxation of a molecule in the DFT code, with the learned potential PET-MAD choosing the steps, 5 runs (2 to 3 atoms): 11 to 38 s each on 8 vCPUs (AMD EPYC, Intel Xeon).", "r²SCAN+rVV10 single point of a molecule in the DFT code, with a search for lower electronic states, 5 runs (2 to 3 atoms): 17 to 51 s each on 8 vCPUs (AMD EPYC, Intel Xeon).", "r²SCAN+rVV10 search for saddles and their ends in the DFT code, with the learned potential PET-MAD choosing the steps, 2 runs (124 atoms): 2,169 to 17,106 s each on 16 vCPUs (AMD EPYC, Intel Xeon).", "search for the lowest product with the learned potential PET-MAD and D3(BJ), 2 runs (122 to 124 atoms): 438 to 483 s each on 16 vCPUs (AMD EPYC).", "first guesses at the step's saddles with the learned potential PET-MAD and D3(BJ) (122 atoms): 432 s on 16 vCPUs (AMD EPYC).", "relaxations with a learned potential, and not DFT (119 atoms): 29 s on one shared H100.", "checks of the proposed structures with the learned potential PET-MAD and D3(BJ) (122 atoms): 57 s on 8 vCPUs (AMD EPYC).", "relaxations with the learned potential PET-MAD and D3(BJ) (119 atoms): 65 s on 8 vCPUs (AMD EPYC).", "rev-vdW-DF2 single point, with a search for lower electronic states, 2 runs (119 to 120 atoms): 156 to 169 s each on 16 vCPUs (AMD EPYC).", "RPBE single point, with a search for lower electronic states, 2 runs (119 to 120 atoms): 211 to 250 s each on 16 vCPUs (Intel Xeon, Intel Xeon Platinum 8488C).", "HSE06-D3(BJ) single point, with a search for lower electronic states, 2 runs (119 to 120 atoms): 1,321 to 1,791 s each on 16 vCPUs (AMD EPYC, Intel Xeon).", "a run of the DFT code that needed more memory, 3 runs (119 to 120 atoms): 2,034 to 2,846 s each on 16 vCPUs (Intel Xeon).", "ωB97M-V single point, with a search for lower electronic states, 2 runs (119 to 120 atoms): 80 to 82 s each on one H100.", "rev-vdW-DF2 single point of a molecule in the DFT code, with a search for lower electronic states, 5 runs (2 to 3 atoms): 9 to 13 s each on 8 vCPUs (AMD EPYC).", "RPBE single point of a molecule in the DFT code, with a search for lower electronic states, 5 runs (2 to 3 atoms): 6 to 7 s each on 8 vCPUs (AMD EPYC).", "HSE06-D3(BJ) single point of a molecule in the DFT code, with a search for lower electronic states, 5 runs (2 to 3 atoms): 12 to 14 s each on 8 vCPUs (AMD EPYC).", "ωB97M-V single point of a molecule in the DFT code, with a search for lower electronic states, 5 runs (2 to 3 atoms): 30 to 118 s each on 8 vCPUs (AMD EPYC, Intel Xeon).", "rev-vdW-DF2 single points on 2 structures in the DFT code, with a search for lower electronic states (124 atoms): 867 s on 16 vCPUs (Intel Xeon).", "RPBE single points on 2 structures in the DFT code, with a search for lower electronic states (124 atoms): 622 s on 16 vCPUs (Intel Xeon).", "HSE06-D3(BJ) single points on 2 structures in the DFT code, with a search for lower electronic states (124 atoms): 2,763 s on 16 vCPUs (AMD EPYC).", "ωB97M-V single points on 2 structures in the DFT code, with a search for lower electronic states (124 atoms): 170 s on one H100.", "r²SCAN+rVV10 force constants by finite differences in the DFT code, 4 runs (119 to 124 atoms): 1,017 to 2,286 s each on 16 vCPUs (AMD EPYC 9755, Intel Xeon Platinum 8375C).", "r²SCAN+rVV10 force constants by finite differences in the DFT code, 5 runs (2 to 3 atoms): 25 to 44 s each on 8 vCPUs (AMD EPYC)."]}